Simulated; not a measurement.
{"formula": "Rh3Tl2S2", "space_group": "R-3m", "property": "phonon-limited electrical resistivity", "method": {"name": "Harmonic phonons and their coupling to the electrons by linear response in r²SCAN, without spin–orbit coupling, and then the Boltzmann equation, whose result our own script scales to the converged plasma energy", "program": "dft", "known_error": "In our tests it gave 0.35 to 1.6 times the measured resistivities of 37 compounds, and typically 0.85 times."}, "notes": ["The mesh of phonons stands for a supercell 11 Å wide. The electrons' smearing of 0.4 eV, with which the phonons were calculated, can hide a weak charge-density wave. For the sums over the Fermi surface, the phonons and their coupling were interpolated onto a much denser mesh.", "The resistivity that is given without an axis is the inverse of the conductivity's mean over directions, the mean free path is a mean too, and the plasma energy a root mean square.", "The mean free path isn't scaled to the converged plasma energy, and its convergence with the mesh for the Fermi surface wasn't checked. With an eighth of the points on the mesh for the Fermi surface, the resistivity comes out within 1%, and the wire's differs by under 1%. The full mesh's density of states is within 3% of the converged one. The phonons' own mesh wasn't refined.", "Spin–orbit coupling is left out, which may matter with Tl.", "In our tests on 20 superconductors, λ in r²SCAN was typically 1.5 times the value inferred from experiment."], "caution": "Some of these results are doubtful; see the notes after them.", "structure": {"cell": {"a": 5.689, "c": 14.077}, "sites": [["Rh", "9d", 0.5, 0, 0.5], ["Tl", "3a", 0, 0, 0], ["Tl", "3b", 0, 0, 0.5], ["S", "6c", 0, 0, 0.2805]], "relaxed_in": "r²SCAN", "starting_structure": "a calculated one from the Materials Project"}, "values": {"resistivity_300K_microohm_cm": 91, "resistivity_by_axis_300K_microohm_cm": {"a": 100, "c": 75}, "resistivity_rise_300K_percent_per_K": 0.35, "resistivity_77K_microohm_cm": 17, "resistivity_of_8nm_wire_along_best_of_three_axes_300K_microohm_cm": 91, "current_weighted_mean_free_path_300K_nm": 2.5, "drude_lifetime_300K_fs": 6.1, "electronic_thermal_conductivity_by_wiedemann_franz_300K_W_per_m_K": 8.1, "plasma_energy_eV": 3.0, "plasma_energy_by_axis_eV": {"a": 2.9, "c": 3.1}, "root_mean_square_fermi_speed_1e6_m_per_s": 0.32, "states_of_both_spins_at_fermi_level_per_eV_per_atom": 0.62, "electron_phonon_coupling_lambda": 0.68, "transport_electron_phonon_coupling": 0.71, "phonon_energy_below_which_half_of_the_transport_coupling_lies_meV": 10, "phonon_energy_below_which_half_of_the_resistivity_at_77K_lies_meV": 9.6}, "ground_state": {"method": "r²SCAN", "program": "dft", "energy_above_hull_meV_per_atom": 0, "magnetic_order": "none"}, "notes_on_the_results": {"notes": ["The density of states is averaged over much less than 0.1 eV, and a mean over that range differs from it.", "In μΩ cm, the resistivity is 1207 times the transport coupling, λ_tr, over the square of the plasma energy in eV, times 0.97 for how fully 300 K excites the phonons, and times 0.97 for the rest: the current favours the states that scatter least, and the bands change within kT of the Fermi level. The rise with temperature and the value at 77 K are by Ziman's formula, which at 77 K lay 10 to 80% above the full Boltzmann equation in our tests.", "The mean free path is so short that a real crystal's resistivity would begin to saturate, below the value given. The wire is a square one along c, the best of three directions at right angles, whose walls scatter every electron diffusely. Wires in other directions may differ: in our two tests on cubic metals, they gave up to 7% more in NiAl, and about twice as much in ReO₃."]}, "run_times": {"this_property": ["r²SCAN single point, 2 runs (7 atoms): 5 s (4×4×4 k-mesh) and 14 s (9×9×9 k-mesh) on 4 vCPUs (Intel Xeon).", "r²SCAN relaxation (7 atoms, 7×7×7 k-mesh, 3 steps): 13 s on 4 vCPUs (Intel Xeon).", "r²SCAN DFPT electron–phonon coupling with its ground state, Boltzmann resistivity and Eliashberg equations (7 atoms, 6×6×6 k-mesh, 2×2×2 q-mesh, 16×16×16 fine k- and q-mesh): 27 min on 16 vCPUs (Intel Xeon).", "Together these used 7.2 vCPU-hours."]}}